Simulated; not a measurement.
{"series": "Capture at the levels of N_i in wurtzite ZnO", "what_changes": "the charge", "about": "These values are gathered from the members' own records, and the series may have further members that aren't given here. A pair of members is compared in the methods that have both. The methods disagree on it if two put it in opposite orders, each by more than any stated margin, and it's otherwise too close to tell if one is within that margin. Signs are counted likewise. A percentage is null where the mean size is within the margin. Agreement between methods doesn't show that they're right.", "quantities": [{"quantity": "the level above the valence band, in eV", "methods_and_checks": ["DFT, in supercells of 120 to 224 sites, with the screened hybrid HSE06, r²SCAN with 1/ε∞ of exact exchange (DD-r²SCAN), the middle-range hybrid HISS and plain r²SCAN. Each has its own band edges and its own curves, along the line between the two charges' minima. A small v is a vacancy. HSE06's levels passed their lab check, missing 55 measured ones, mostly in Si, Ge and GaN, by 0.13 eV on average (10% of the gap), while HISS's and r²SCAN's failed it. HSE06's differences within a host missed by 0.14 eV, nearly their own mean size, its only three in oxides were about 0.4 eV too shallow, and no gate oxide or silicon nitride was checked."], "members": [{"member": "(+3/+2)", "note": "+2 is never the stable charge. Its own record has further notes. Its +3 is a form that was reached from a neighbouring charge, 0.33 eV (13% of the gap) under the search's, and other members may have such a form uncounted. It's outside the gap in r²SCAN. The search for starts, in HSE06 or r²SCAN, met a state well under its own lowest N_i(+3), at this charge or another, in which the host had rearranged further or another defect had formed. That state wasn't taken as a start.", "HSE06": 0.71, "DD-r²SCAN": 0.98, "HISS": 1.06, "r²SCAN": -0.19}, {"member": "(+1/0)", "HSE06": 2.01, "DD-r²SCAN": 2.46, "HISS": 2.45, "r²SCAN": 1.14}], "agreement": {"margin": 0.03, "all methods": {"on_each_pair's_order": {"disagree": 0}}, "DD-r²SCAN against HSE06": {"on_each_member's_sign": {"disagree": 0}, "on_each_pair's_order": {"disagree": 0}, "mean_difference": 0.36, "mean_absolute_difference_as_percent_of_the_mean_size": 26.5, "mean_absolute_difference_in_changes_between_members_as_percent_of_their_mean_size": 13.8}, "HISS against HSE06": {"on_each_member's_sign": {"disagree": 0}, "on_each_pair's_order": {"disagree": 0}, "mean_difference": 0.395, "mean_absolute_difference_as_percent_of_the_mean_size": 29.0, "mean_absolute_difference_in_changes_between_members_as_percent_of_their_mean_size": 6.9}, "r²SCAN against HSE06": {"on_each_pair's_order": {"disagree": 0}, "mean_difference": -0.885, "mean_absolute_difference_as_percent_of_the_mean_size": 65.1, "mean_absolute_difference_in_changes_between_members_as_percent_of_their_mean_size": 2.3}}}, {"quantity": "the mean of the two charges' relaxation energies, in eV", "methods_and_checks": ["DFT, in supercells of 120 to 224 sites, with the screened hybrid HSE06, r²SCAN with 1/ε∞ of exact exchange (DD-r²SCAN), the middle-range hybrid HISS and plain r²SCAN. Each has its own band edges and its own curves, along the line between the two charges' minima. A small v is a vacancy. These missed their lab check: 20 in HSE06, mostly in GaN, were too large by 0.17 eV on average (53% of their mean), as an offset and not a factor, though changes within a host were good to 28%."], "members": [{"member": "(+3/+2)", "note": "+2 is never the stable charge. Its own record has further notes. Its +3 is a form that was reached from a neighbouring charge, 0.33 eV (13% of the gap) under the search's, and other members may have such a form uncounted. r²SCAN's rests on an extended curve.", "HSE06": 1.47, "DD-r²SCAN": 1.56, "HISS": 1.64, "r²SCAN": 1.13}, {"member": "(+1/0)", "note": "HSE06's, DD-r²SCAN's and r²SCAN's rest on an extended curve.", "HSE06": 1.16, "DD-r²SCAN": 1.23, "HISS": 1.31, "r²SCAN": 0.92}], "agreement": {"margin": 0.03, "all methods": {"on_each_member's_sign": {"disagree": 0}, "on_each_pair's_order": {"disagree": 0}}, "DD-r²SCAN against HSE06": {"on_each_member's_sign": {"disagree": 0}, "on_each_pair's_order": {"disagree": 0}, "mean_difference": 0.08, "mean_absolute_difference_as_percent_of_the_mean_size": 6.1, "mean_absolute_difference_in_changes_between_members_as_percent_of_their_mean_size": 6.5}, "HISS against HSE06": {"on_each_member's_sign": {"disagree": 0}, "on_each_pair's_order": {"disagree": 0}, "mean_difference": 0.16, "mean_absolute_difference_as_percent_of_the_mean_size": 12.2, "mean_absolute_difference_in_changes_between_members_as_percent_of_their_mean_size": 6.5}, "r²SCAN against HSE06": {"on_each_member's_sign": {"disagree": 0}, "on_each_pair's_order": {"disagree": 0}, "mean_difference": -0.29, "mean_absolute_difference_as_percent_of_the_mean_size": 22.1, "mean_absolute_difference_in_changes_between_members_as_percent_of_their_mean_size": 32.3}}}, {"quantity": "the classical barrier to capturing an electron, in eV, where the level is in the gap and the curves give one under 2.5", "methods_and_checks": ["DFT, in supercells of 120 to 224 sites, with the screened hybrid HSE06, r²SCAN with 1/ε∞ of exact exchange (DD-r²SCAN), the middle-range hybrid HISS and plain r²SCAN. Each has its own band edges and its own curves, along the line between the two charges' minima. A small v is a vacancy. These missed their lab check: half of 16 in HSE06 were 0.12 to 2.3 eV where the measured activation energy is under 0.09, so a high one doesn't show that the real capture is slow."], "members": [{"member": "(+3/+2)", "note": "+2 is never the stable charge. Its own record has further notes. Its +3 is a form that was reached from a neighbouring charge, 0.33 eV (13% of the gap) under the search's, and other members may have such a form uncounted. HSE06's, DD-r²SCAN's and HISS's rest on an extended curve.", "HSE06": 0.01, "HISS": 0.09}, {"member": "(+1/0)", "note": "DD-r²SCAN's and r²SCAN's rest on an extended curve.", "HSE06": 0.09, "DD-r²SCAN": 0.03, "HISS": 0.02}]}, {"quantity": "the classical barrier to capturing a hole, in eV, where the level is in the gap and the curves give one under 2.5", "methods_and_checks": ["DFT, in supercells of 120 to 224 sites, with the screened hybrid HSE06, r²SCAN with 1/ε∞ of exact exchange (DD-r²SCAN), the middle-range hybrid HISS and plain r²SCAN. Each has its own band edges and its own curves, along the line between the two charges' minima. A small v is a vacancy. These missed their lab check: half of 16 in HSE06 were 0.12 to 2.3 eV where the measured activation energy is under 0.09, so a high one doesn't show that the real capture is slow."], "members": [{"member": "(+3/+2)", "note": "+2 is never the stable charge. Its own record has further notes. Its +3 is a form that was reached from a neighbouring charge, 0.33 eV (13% of the gap) under the search's, and other members may have such a form uncounted.", "DD-r²SCAN": 0.05, "HISS": 0.05}, {"member": "(+1/0)", "note": "r²SCAN's rests on an extended curve.", "r²SCAN": 0.02}]}]}